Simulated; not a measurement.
{"fragment": "Ni(tmeda)Cl", "formula": "NiC6H16N2Cl", "abbreviations": {"tmeda": "tetramethylethylenediamine, C6H16N2"}, "face": "NiSi(010)", "about": "Part of a network of reactions for the thermal atomic layer deposition of NiSi on itself. The slab was cut from the crystal at rev-vdW-DF2's lattice (a = 5.156, b = 3.364, c = 5.600 Å), and is 6.7 Å thick, with its lowest 40% of atoms held and Ni and Si outermost. In rev-vdW-DF2 its surface energy is 16% above that of the lowest face that was tried, (111), at chemical potentials midway between those of the film's equilibria with its two neighbouring solids. In rev-vdW-DF2's tests of this slab with Cl, CO and an adatom, a finer k-mesh than the energies' moved an energy of adsorption by up to 0.01 eV (0.9%), a wider cell (where the site was the same) by 0.05 eV (3.9%), and more held layers by 0.03 eV (2.3%), where the percentages are of those energies' mean size. Large adsorbates in the wide cell also shift the top atoms sideways, by up to 0.5 Å, which those tests don't cover. ", "method": "Plane-wave PAW DFT. rev-vdW-DF2 made the structures and vibrations, from starts that learned potentials proposed, and r²SCAN+rVV10, optB88-vdW and RPBE are single points on those structures. optB88-vdW is close kin to rev-vdW-DF2, so their agreement shows little, and RPBE has no dispersion, so it binds large fragments too weakly. A star marks what is adsorbed. Each fragment is alone in its cell on a clean face, where a film that grows is crowded and rough. Energies are electronic, with no zero-point energy unless they say so. The slab is Ni60Si60, with its lowest 48 atoms held, in a cell of 1.73 nm² by 25 Å, with a dipole correction. Its k-mesh is 2×2 shifted for structures and 3×3 shifted for energies, which are extrapolated from a Gaussian smearing of 0.2 eV. Each energy had a search for lower electronic states. rev-vdW-DF2's also tested for a magnet, and the other methods have spin only where it found one. Free molecules and solids were relaxed in rev-vdW-DF2 too, in cells and meshes of their own, and each method has one cutoff for them and the slab. Atoms count as bonded within 1.22 times the sum of their covalent radii plus 0.1 Å, and hollows of different stacking aren't told apart. Wavenumbers are with the slab held still, so by the reduced mass the stretch of a bond to one of its atoms is too low, by up to about half where that atom is much the lighter.", "search": "The learned potential PET-MAD relaxed 112 starts, which were made by docking it at random sites. It then tried 96 changes to the lowest. Another learned potential relaxed 144 more starts. DFT relaxed 3 of the proposed structures.", "known_errors": ["Against 9 binding energies of H, O and small molecules on Ru, Rh and Ir, derived from measurements, the mean absolute error was 0.33 eV (29% of the mean size) in rev-vdW-DF2, 0.49 (43%) in r²SCAN+rVV10, 0.33 (29%) in optB88-vdW and 0.29 (25%) in RPBE. In rev-vdW-DF2, all of them were too strong. RPBE's error is mostly that of NH₃ and two alkanes, which it binds too weakly or not at all. In rev-vdW-DF2, 7 differences between them of over 0.2 eV (0.61 on average) were 25% off, and 100% had the right sign. So rev-vdW-DF2 missed our pass mark (0.2 eV and 25%, with differences under 50% off and 85% right in sign). Trends between faces are barely tested. No measured case had a halogen, a precursor or a large ligand, or was on Mo or a compound.", "In all 26 whole reactions that were checked against tabulated enthalpies (of metal halides, carbonyls and RuO₄), all four methods put the way from the gaseous precursor to the film too far uphill, by a mean 1.6 to 1.9 eV a molecule (47% to 57% of the mean size). Their spread doesn't show this error, and how it's shared among the steps is unknown.", "A random 75 early fragments were searched again, about three times as hard and from another seed. In rev-vdW-DF2 that found a state over 0.1 eV lower (3% of a mean formation energy) in 6 of them, by at most 0.8 eV. The larger ones among them had had about 50 to 65 starts on PET-MAD, where later ones have 112."], "first_starts_that_became_something_else_on_PET-MAD": {"Ni(tmeda)* + Cl*": 78}, "formation_energy_eV": {"reaction": "Ni(solid) + 6 CH4(g) + 2 NH3(g) + HCl(g) → Ni(tmeda)Cl* + 7.5 H2(g)", "rev-vdW-DF2": 2.76, "r²SCAN+rVV10": 3.18, "optB88-vdW": 2.51, "RPBE": 6.04, "range": "3.53 eV, 97% of their mean size (0.67 eV without RPBE)", "signs": "agree"}, "in_rev-vdW-DF2": {"bonded": "Ni to 2 Si; Cl to 1 Ni", "bonds_to_the_slab_Å": {"Ni1–Si(s)": [2.23, 2.32], "Cl26–Ni(s)": [2.33]}, "own_bonds_Å": {"Ni1–N6": 2.17, "C2–N6": 1.48, "N6–C7": 1.48, "N6–C11": 1.48, "C11–C14": 1.51, "Ni1–N17": 2.2, "C14–N17": 1.49, "N17–C18": 1.48, "N17–C22": 1.48, "Ni1–Cl26": 2.4}, "bader_charge_e": -0.25, "bader_charges_e": {"Ni1": 0.15, "C2": 0.29, "N6": -0.93, "C7": 0.28, "C11": 0.31, "C14": 0.31, "N17": -0.93, "C18": 0.29, "C22": 0.29, "Cl26": -0.56}, "work_function_eV": {"clean": 5.02, "with_it": 3.89}, "d_band_centre_of_the_bonded_atoms_when_clean_eV": -1.77, "largest_move_of_a_slab_atom_Å": 0.2, "wavenumbers_cm-1": "42 56 63 75 106 115 123 148 166 191 199 208 214 225 248 250 286 290 307 314 367 399 438 449 458 474 582 763 786 921 938 981 993 1002 1029 1055 1076 1082 1107 1143 1165 1193 1221 1224 1265 1274 1336 1371 1381 1388 1407 1414 1419 1421 1424 1431 1436 1442 1443 1447 1450 1458 2882 2883 2884 2893 2894 2907 2967 2970 2975 2983 2990 3003 3024 3035 3038 3056", "poses_and_their_eV_above_it_on_the_structures_mesh": [["Ni to 2 Si; Cl to 1 Ni", 0.0], ["Ni to 1 Ni and 2 Si; Cl to 1 Ni", 0.01], ["Ni to 1 Ni and 2 Si; Cl to 1 Ni", 0.54]], "structure_Å": "Ni1 0.00 0.00 1.69; C2 2.43 -1.15 3.17; H3 3.08 -1.09 2.28; H4 1.83 -2.07 3.08; H5 3.06 -1.19 4.07; N6 1.57 0.05 3.20; C7 2.44 1.24 3.17; H8 3.12 1.24 4.04; H9 3.06 1.22 2.25; H10 1.83 2.15 3.17; C11 0.77 0.09 4.44; H12 1.43 -0.01 5.32; H13 0.29 1.09 4.50; C14 -0.27 -1.00 4.45; H15 -0.83 -1.00 5.41; H16 0.21 -1.98 4.37; N17 -1.22 -0.85 3.32; C18 -2.31 0.08 3.69; H19 -2.96 0.24 2.82; H20 -1.90 1.05 3.99; H21 -2.90 -0.36 4.52; C22 -1.82 -2.17 3.05; H23 -2.60 -2.07 2.28; H24 -2.30 -2.58 3.96; H25 -1.06 -2.87 2.69; Cl26 -0.55 2.30 2.10; Si(s) -1.67 -0.06 0.09; Si(s) 1.38 0.42 0.00; Ni(s) -0.64 3.46 0.08"}, "run_times": ["a search for a fragment's poses with the learned potential PET-MAD (146 atoms): 1,904 s on 16 vCPUs (Intel Xeon).", "relaxations with a learned potential, and not DFT (146 atoms): 46 s on one shared H100.", "rev-vdW-DF2 relaxation of a slab, 4 runs (120 to 146 atoms): 128 to 651 s each on 16 vCPUs (AMD EPYC, Intel Xeon).", "rev-vdW-DF2 single point on a slab, with a search for lower electronic states, 4 runs (120 to 146 atoms): 95 to 1,869 s each on 16 vCPUs (Intel Xeon).", "r²SCAN+rVV10 single point on a slab, with a search for lower electronic states, 2 runs (120 to 146 atoms): 366 to 472 s each on 16 vCPUs (AMD EPYC, Intel Xeon).", "optB88-vdW single point on a slab, with a search for lower electronic states, 2 runs (120 to 146 atoms): 124 to 154 s each on 16 vCPUs (AMD EPYC, Intel Xeon).", "RPBE single point on a slab, with a search for lower electronic states, 2 runs (120 to 146 atoms): 94 to 119 s each on 16 vCPUs (AMD EPYC, Intel Xeon).", "rev-vdW-DF2 force constants of an adsorbate by finite differences in the DFT code, 5 runs (146 atoms): 1,056 to 2,526 s each on 16 vCPUs (AMD EPYC, Intel Xeon)."]}